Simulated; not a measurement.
{"formula": "MnRh4", "space_group": "I4/m", "property": "altermagnetism and spin splitting", "method": {"name": "r²SCAN", "program": "dft", "known_error": "Its classing of a given order agreed with a second analysis for all 137 antiferromagnets in our tests, so it is as sure as the calculated order and structure."}, "notes": ["The remaining notes are on the crystal's structure and ground state.", "r²SCAN can give a metal moments that are too large, or that the real one lacks, and can choose the wrong order."], "values": {"is_altermagnet": false, "largest_spin_moment_within_a_sphere_μB": 3.74}, "structure": {"cell": {"a": 6.003, "c": 3.81}, "sites": [["Mn", "2a", 0, 0, 0], ["Rh", "8h", 0.1987, 0.3976, 0]], "relaxed_in": "r²SCAN", "starting_structure": "a calculated one from the Alexandria database"}, "ground_state": {"method": "r²SCAN", "program": "dft", "energy_above_hull_meV_per_atom": 13, "magnetic_order": "antiferromagnetic"}, "notes_on_the_results": {"notes": ["In the calculated order, spins are parallel out to 3.81 Å, and opposed in all of the Mn–Mn pairs at 4.65 Å and in none at 6.00 Å. The real crystal's pattern can be another.", "It isn't an altermagnet, since a translation takes one spin's atoms to the other's, which makes the two spins' bands the same at every k-point. None of the orders that were searched is one."]}}